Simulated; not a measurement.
{"formula": "PdP3", "space_group": "Im-3", "property": "shifts of the vibrations at Γ with pressure", "method": {"name": "harmonic modes at Γ, from force constants by perturbation theory in r²SCAN, in cells with 2% less and more volume, with the shape and atoms relaxed", "program": "The DFT code, with our own scripts for the modes and their slopes", "known_error": "In our only test on a metal, Sb, the slope was nearly twice the measured one, while in 14 insulators without moments, half of 62 measured slopes, all under 10 cm⁻¹ per GPa, were met within 0.4."}, "notes": ["A Grüneisen parameter is −d ln ν/d ln V, and a slope is that times the frequency over the bulk modulus, both at zero pressure and 0 K.", "In our tests, two codes' Grüneisen parameters differed by up to 0.15 for lines above 170 cm⁻¹, and mostly by up to 0.4 for those from 90 to 150, and none under 90 was compared. For a line near 90 cm⁻¹ that pressure softens fast, they were −5.9 and −4.4.", "In our tests on 20 non-magnetic metals in r²SCAN, 1.5 times the k-points along each axis changed the highest line's Grüneisen parameter by 3% or less in 18, and by 10 and 14% in the other two.", "The k-points can move a metal's low modes far: in our tests a denser mesh raised one by half in one metal, and made a large imaginary one real in another."], "caution": "Some of these results are doubtful; see the notes after them.", "values": {"highest_mode_slope_cm-1_per_GPa": 5.0, "highest_mode_gruneisen_parameter": 1.31, "least_gruneisen_parameter_of_modes_from_50_cm-1": -0.26, "modes": [{"frequency_cm-1": 131, "symmetry": "Au", "allowed_in": "neither Raman nor infrared", "gruneisen_parameter": 0.6, "slope_cm-1_per_GPa": 0.7, "kinetic_energy_and_motion": "Pd 91%"}, {"frequency_cm-1": 140, "symmetry": "Eu", "allowed_in": "neither Raman nor infrared", "gruneisen_parameter": 1.6, "slope_cm-1_per_GPa": 1.9, "kinetic_energy_and_motion": "Pd 92%"}, {"frequency_cm-1": 142, "symmetry": "Tu", "allowed_in": "infrared", "gruneisen_parameter": 1.4, "slope_cm-1_per_GPa": 1.8, "kinetic_energy_and_motion": "Pd 89%"}, {"frequency_cm-1": 146, "symmetry": "Tu", "allowed_in": "infrared", "gruneisen_parameter": 0.7, "slope_cm-1_per_GPa": 0.8, "kinetic_energy_and_motion": "Pd 72%, P 28%"}, {"frequency_cm-1": 179, "symmetry": "Tg", "allowed_in": "Raman", "gruneisen_parameter": -0.26, "slope_cm-1_per_GPa": -0.4, "kinetic_energy_and_motion": "P 100%"}, {"frequency_cm-1": 189, "symmetry": "Tu", "allowed_in": "infrared", "gruneisen_parameter": 2.23, "slope_cm-1_per_GPa": 3.7, "kinetic_energy_and_motion": "P 69%, Pd 31%"}, {"frequency_cm-1": 222, "symmetry": "Tu", "allowed_in": "infrared", "gruneisen_parameter": 1.64, "slope_cm-1_per_GPa": 3.2, "kinetic_energy_and_motion": "P 63%, Pd 37%"}, {"frequency_cm-1": 253, "symmetry": "Tg", "allowed_in": "Raman", "gruneisen_parameter": 1.69, "slope_cm-1_per_GPa": 3.7, "kinetic_energy_and_motion": "P 100%"}, {"frequency_cm-1": 256, "symmetry": "Tg", "allowed_in": "Raman", "gruneisen_parameter": 1.49, "slope_cm-1_per_GPa": 3.3, "kinetic_energy_and_motion": "P 100%"}, {"frequency_cm-1": 263, "symmetry": "Tu", "allowed_in": "infrared", "gruneisen_parameter": 2.86, "slope_cm-1_per_GPa": 6.5, "kinetic_energy_and_motion": "P 83%, Pd 17%"}, {"frequency_cm-1": 322, "symmetry": "Au", "allowed_in": "neither Raman nor infrared", "gruneisen_parameter": 1.39, "slope_cm-1_per_GPa": 3.9, "kinetic_energy_and_motion": "P 91%"}, {"frequency_cm-1": 335, "symmetry": "Tg", "allowed_in": "Raman", "gruneisen_parameter": 1.52, "slope_cm-1_per_GPa": 4.4, "kinetic_energy_and_motion": "P 100%"}, {"frequency_cm-1": 347, "symmetry": "Eu", "allowed_in": "neither Raman nor infrared", "gruneisen_parameter": 1.3, "slope_cm-1_per_GPa": 3.9, "kinetic_energy_and_motion": "P 92%"}, {"frequency_cm-1": 369, "symmetry": "Eg", "allowed_in": "Raman", "gruneisen_parameter": 1.5, "slope_cm-1_per_GPa": 4.8, "kinetic_energy_and_motion": "P 100%; stretches P–P"}, {"frequency_cm-1": 396, "symmetry": "Tu", "allowed_in": "infrared", "gruneisen_parameter": 1.19, "slope_cm-1_per_GPa": 4.1, "kinetic_energy_and_motion": "P 100%; stretches P–P"}, {"frequency_cm-1": 418, "symmetry": "Tu", "allowed_in": "infrared", "gruneisen_parameter": 1.09, "slope_cm-1_per_GPa": 4.0, "kinetic_energy_and_motion": "P 100%; stretches P–P"}, {"frequency_cm-1": 427, "symmetry": "Ag", "allowed_in": "Raman", "gruneisen_parameter": 1.09, "slope_cm-1_per_GPa": 4.0, "kinetic_energy_and_motion": "P 100%; stretches P–P"}, {"frequency_cm-1": 432, "symmetry": "Eg", "allowed_in": "Raman", "gruneisen_parameter": 1.05, "slope_cm-1_per_GPa": 3.9, "kinetic_energy_and_motion": "P 100%; stretches P–P"}, {"frequency_cm-1": 439, "symmetry": "Ag", "allowed_in": "Raman", "gruneisen_parameter": 1.31, "slope_cm-1_per_GPa": 5.0, "kinetic_energy_and_motion": "P 100%; stretches P–P"}], "bulk_modulus_GPa": 115}, "structure": {"cell": {"a": 8.181}, "sites": [["Pd", "8c", 0.25, 0.25, 0.25], ["P", "24g", 0, 0.1346, 0.3638]], "relaxed_in": "r²SCAN", "starting_structure": "a calculated one from the Materials Project"}, "ground_state": {"method": "r²SCAN", "program": "dft", "energy_above_hull_meV_per_atom": 81, "magnetic_order": "none"}, "notes_on_the_results": {"notes": ["If it's really a metal, free electrons largely hide the infrared lines.", "A separate calculation of its harmonic spectrum, by frozen waves, found no imaginary mode at its own wavevectors."]}, "run_times": {"this_property": ["r²SCAN relaxation in a fixed cell, 3 runs (16 atoms, 7×7×7 k-mesh): from 8 s (2 steps) to 12 s (3 steps) on 16 vCPUs (AMD EPYC), summing to 30 s.", "r²SCAN DFPT Γ-point phonons with their ground state, 3 runs (16 atoms, 7×7×7 k-mesh): 11 to 13 min each on 16 vCPUs (AMD EPYC), summing to 36 min.", "Together these used 9.7 vCPU-hours."]}}